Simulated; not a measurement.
{"formula": "LaNi6Cu6", "space_group": "Immm", "property": "plasma frequency and Fermi velocity", "method": {"name": "r²SCAN", "program": "The DFT code and BoltzTraP2 26.3.1", "known_error": "In our tests on 28 metals, its plasma frequencies missed the measured ones by 13% in the median and were mostly too high, most of all in the magnets Fe and FeSn, at 1.7 and 2.6 times the measured."}, "notes": ["BoltzTraP2 interpolated the bands from 591 irreducible k-points. The sums over the Fermi surface are at 300 K, without spin–orbit coupling. The plasma frequency is Drude's, unscreened. All electrons are taken to have one mean free path λ, which isn't calculated. Correlations that make electrons heavier are left out."], "structure": {"cell": {"a": 4.714, "b": 8.341, "c": 8.348}, "sites": [["La", "2a", 0, 0, 0], ["Ni", "4h", 0, 0.2683, 0.5], ["Ni", "8k", 0.25, 0.25, 0.25], ["Cu", "4g", 0, 0.354, 0], ["Cu", "4i", 0, 0, 0.3573], ["Cu", "4j", 0.5, 0, 0.2299]], "relaxed_in": "r²SCAN", "starting_structure": "a calculated one from the Alexandria database"}, "values": {"plasma_frequency_eV": 3.49, "rms_fermi_velocity_1e5_m_per_s": 3.27, "resistivity_times_mean_free_path_1e-16_ohm_m2": 14.0, "lowest_plasma_frequency_eV": 2.75, "highest_plasma_frequency_eV": 3.93, "resistivity_times_mean_free_path_along_best_axis_1e-16_ohm_m2": 11.1, "resistivity_times_mean_free_path_along_worst_axis_1e-16_ohm_m2": 21.8}, "ground_state": {"method": "r²SCAN", "program": "dft", "energy_above_hull_meV_per_atom": 48, "magnetic_order": "none"}, "notes_on_the_results": {"notes": ["The plasma frequency is 3.93 eV along a, 3.69 along c and 2.75 along b, with a root mean square of 3.49. On their own k-mesh, these sums have 0.55 states per eV and atom at the Fermi level.", "The resistivity times λ is 11.1 × 10⁻¹⁶ Ω m² along a, 12.7 along c and 21.8 along b, with a harmonic mean of 14.0."]}, "run_times": {"this_property": ["r²SCAN single point with band energies, 5 runs (13 atoms, 320 k-points): from 8 s (bands at 89 k-points) to 77 s (bands at 320 k-points) on 16 vCPUs, summing to 3.5 min.", "BoltzTraP2, band interpolation and Boltzmann transport, 3 runs (13 atoms, 10 bands): from 6 s (89 irreducible k-points) to 8 s (591 irreducible k-points) on 4 vCPUs (AMD EPYC), summing to 20 s.", "Together these used 57 vCPU-minutes."]}}